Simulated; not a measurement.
{"formula": "Sr3In4Ge2", "space_group": "C2/m", "property": "plasma frequency and Fermi velocity", "method": {"name": "r²SCAN", "program": "The DFT code and BoltzTraP2 26.3.1", "known_error": "In our tests on 28 metals, its plasma frequencies missed the measured ones by 13% in the median and were mostly too high, most of all in the magnets Fe and FeSn, at 1.7 and 2.6 times the measured."}, "notes": ["BoltzTraP2 interpolated the bands from 1691 irreducible k-points. The sums over the Fermi surface are at 300 K, without spin–orbit coupling. The plasma frequency is Drude's, unscreened. All electrons are taken to have one mean free path λ, which isn't calculated. Correlations that make electrons heavier are left out."], "structure": {"cell": {"a": 12.226, "b": 4.642, "c": 9.458, "beta": 106.85}, "sites": [["Sr", "2a", 0, 0, 0], ["Sr", "4i", 0.3126, 0, 0.3617], ["In", "4i", 0.007, 0, 0.3431], ["In", "4i", 0.2475, 0, 0.9106], ["Ge", "4i", 0.3826, 0, 0.7167]], "relaxed_in": "r²SCAN", "starting_structure": "a calculated one from the Alexandria database"}, "values": {"plasma_frequency_eV": 1.77, "rms_fermi_velocity_1e5_m_per_s": 4.18, "resistivity_times_mean_free_path_1e-16_ohm_m2": 71.1, "lowest_plasma_frequency_eV": 1.08, "highest_plasma_frequency_eV": 2.1, "resistivity_times_mean_free_path_along_best_axis_1e-16_ohm_m2": 52.7, "resistivity_times_mean_free_path_along_worst_axis_1e-16_ohm_m2": 151}, "ground_state": {"method": "r²SCAN", "program": "dft", "energy_above_hull_meV_per_atom": 37, "magnetic_order": "none"}, "notes_on_the_results": {"notes": ["The plasma frequency is 2.10 eV at 8° from [10−1], 1.95 along b and 1.08 at 7° from [101], with a root mean square of 1.77. On their own k-mesh, these sums have 0.20 states per eV and atom at the Fermi level.", "The resistivity times λ is 52.7 × 10⁻¹⁶ Ω m² at 13° from [10−1], 60.3 along b and 151 at 2° from [101], with a harmonic mean of 71.1."]}, "run_times": {"this_property": ["r²SCAN single point with band energies, 7 runs (9 atoms, 200 k-points): from 11 s (bands at 86 k-points) to 47 s (bands at 1,691 k-points) on 16 vCPUs (AMD EPYC), summing to 2.8 min.", "BoltzTraP2, band interpolation and Boltzmann transport, 4 runs (9 atoms): from 3 s (5 bands, 86 irreducible k-points) to 15 s (5 bands, 1,691 irreducible k-points) on 4 vCPUs (AMD EPYC), summing to 24 s.", "Together these used 46 vCPU-minutes."]}}